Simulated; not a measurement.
{"formula": "TlInSe2", "space_group": "I4/mcm", "property": "the elastic constants, and the bulk, shear and Young's moduli", "method": {"name": "small strains, starting from the crystal as relaxed in PBE", "program": "our DFT code", "run_in": "PBE", "as_run": ["Our DFT code strained the relaxed crystal, in PBE."], "by_quantity": ["bulk modulus: PBE, Hill's mean"], "in_general": "The cell is strained slightly along each independent direction, its atoms are relaxed, and the elastic constants are read from the stresses, in the ground state's own method and magnetic order. The moduli are Hill's means for a dense polycrystal at 0 K. They say how a perfect crystal gives at first, and nothing of when it yields or breaks. Our DFT code, VASP or ABINIT gives the forces and stresses, and our own scripts fit the constants to them. Outside our DFT code they also relax the atoms, and they correct VASP's stress for its cutoff."}, "notes": ["Our DFT code strained the relaxed crystal, in PBE."], "structure": {"cell": {"a": 8.275, "c": 6.968}, "sites": [["Tl", "4a", 0, 0, 0.25], ["In", "4b", 0, 0.5, 0.25], ["Se", "8h", 0.1706, 0.6706, 0]], "relaxed_in": "PBE", "starting_structure": "a measured one from the Crystallography Open Database"}, "values": {"bulk_modulus_in_GPa": 23, "shear_modulus_in_GPa": 11, "Young's_modulus_in_GPa": 28}, "notes_on_the_results": {"notes": ["Elastic constants in GPa (atoms relaxed under strains of about 1%, x along a and y in the plane of a and b): C₁₁ = 33.7, C₁₂ = 14.5, C₁₃ = 11.3, C₃₃ = 67.9, C₄₄ = 8.4, C₆₆ = 8.7.", "A polycrystal, by Hill's mean: bulk modulus 22.5 GPa, shear modulus 10.8 GPa, Young's modulus 27.9 GPa, Poisson's ratio 0.29."]}, "run_times": {"this_calculation": ["Our DFT code, PBE relaxation in a fixed cell for the elastic constants, 2 runs (8 atoms, 6×6×6 k-mesh): 15 s (4 steps) and 19 s (5 steps) on 16 vCPUs (AMD EPYC).", "Our DFT code, PBE relaxation in a fixed cell for the elastic constants, 3 runs (8 atoms, 6×6×6 k-mesh): from 15 s (1 step) to 79 s (4 steps) on 4 vCPUs (Intel Xeon), summing to 2.5 min.", "Together these used 19 vCPU-minutes."]}}